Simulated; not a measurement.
{"formula": "SrScSi4N7", "space_group": "P6_3mc", "property": "refractive index and optical absorption", "method": {"name": "r²SCAN by independent particles, moved to HSE06's gap, without excitons, local fields, phonons or spin–orbit coupling", "program": "dft", "known_error": "In our tests on 54 crystals with direct gaps over 1.2 eV, it missed the refractive index measured below the gap by 3% on average, while Abbe numbers were about a quarter too high, and absorption near the edge was often only half the measured."}, "notes": ["The remaining notes are on the crystal's structure and ground state.", "The gap in r²SCAN is typically 20 to 30% too narrow, by our tests."], "structure": {"cell": {"a": 5.898, "c": 9.603}, "sites": [["Sr", "2b", "1/3", "2/3", 0], ["Sc", "2b", "1/3", "2/3", 0.3727], ["Si", "2a", 0, 0, 0.4463], ["Si", "6c", 0.1736, 0.8264, 0.6826], ["N", "2a", 0, 0, 0.2546], ["N", "6c", 0.1572, 0.8428, 0.5051], ["N", "6c", 0.4921, 0.5079, 0.7393]], "relaxed_in": "r²SCAN", "starting_structure": "a calculated one from the Materials Cloud three-dimensional crystals database, as copied in the data set Massive Atomic Diversity"}, "values": {"refractive_index_at_long_wavelengths": 2.14, "electronic_permittivity": 4.59, "refractive_index_at_589_nm": 2.19, "refractive_index_at_589_nm_by_polarisation": {"across c": 2.19, "along c": 2.2}, "birefringence_at_long_wavelengths": 0.008, "birefringence_at_589_nm": 0.01, "abbe_number": 32, "onset_of_direct_absorption_at_1_per_μm_eV": 4.58, "onset_above_band_gap_eV": 0.24, "onset_of_direct_absorption_at_10_per_μm_eV": 4.91, "direct_absorption_at_589_nm_per_μm": 0, "efficiency_of_an_ideal_solar_cell_0.5_μm_thick_by_direct_absorption_percent": 0.0}, "ground_state": {"method": "r²SCAN", "program": "dft", "energy_above_hull_meV_per_atom": 0, "magnetic_order": "none"}, "notes_on_the_results": {"notes": ["Every transition is moved up by 0.79 eV, which makes the least direct gap 4.47 eV, as in HSE06. The band gap in HSE06 is 4.34 eV, and without phonons nothing is absorbed between the two.", "The transition across r²SCAN's least direct gap, at Γ, is forbidden or nearly so: its Kane energy 2|p|²/m is under 0.01 eV. The first transition at that point whose mean Kane energy is 1 eV or more lies 0.08 eV higher.", "Some polarisation reaches 1 per μm at 4.56 eV, and at 4.70 eV all of them do, a spread of 0.14 eV. By axis, it is first reached at 4.56 eV across c and 4.70 eV along c.", "Up to 11 eV, the mean ε₂, smoothed, has peaks of 3.8 at 6.0 eV and 6.9 at 9.3 eV.", "The onsets share the error of HSE06's gap. In our tests on crystals other than halides to which it gave 4 to 6 eV, HSE06 missed 14 measured band gaps by 0.4 eV on average, nearly always too narrow, and 28 edges of absorption by as much, either way."]}, "run_times": {"this_property": ["HSE06 single point (26 atoms, 32 k-points): 29 s on 16 vCPUs (Intel Xeon).", "r²SCAN single point with independent-particle optics, 2 runs (26 atoms, 75 k-points): 16 s (1 k-point for the optics, 62 empty bands) and 4.1 min (88 empty bands) on 4 vCPUs (AMD EPYC).", "Together these used 25 vCPU-minutes."]}}